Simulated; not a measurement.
{"film": "amorphous In–Ga–Zn oxide (In:Ga:Zn = 1:3:6)", "defect": "an oxygen vacancy", "method": "Plane-wave PAW DFT in VASP 6.6.1, with the potentials In_d, Ga_d_GW, Zn, O and H, at 450 eV, in a periodic amorphous cell of about 72 metal atoms, made self-consistent at the one k-point (¼, ¼, ¼). Each run begins with a rough one in PBEsol, which in a charged cell gives a BRMIX warning, as it starts from neutral atoms. Every run is a single point at a structure that r²SCAN relaxed in our DFT code, in a cell that a learned potential had quenched. A defect's structure is a minimum from a search about one site. It needn't be the lowest there, nor its charge the stable one. The cell has one defect for about 100 O, and a uniform background cancels any charge. Its O are matched to the perfect film's by the least movement, which also names any vacant site, and a distance from the defect is from the nearest of that site and its H. r²SCAN and LAK are meta-GGAs, and HSE06 is a screened hybrid. A shift is a core electron's binding energy, as XPS sees it, less its element's mean in the perfect cell. An initial-state shift has no hole, and is that of the depth of r²SCAN's 1s level, for the metals too. A shift with the hole comes from the cost in total energy of taking an electron from one atom's O 1s, In 3d, Ga 2p or Zn 2p shell and out of the cell, while the valence electrons relax, without spin, and the atoms and the other core electrons are held. That cost less the 1s level's depth is set against its mean over eight O, or two atoms of that metal, drawn at random from the perfect cell, and the difference is added to the initial-state shift. A defect's cell is aligned with the perfect one on the levels of the half of the atoms that lie furthest from the defect. The atoms described are any hydroxyl's O, the nearest metal to any H on metal and, where electrons are trapped, the nearby metal or pair of metals whose spheres gain most s electrons in r²SCAN. Beside an H, those must also match the metals that hold the electrons in our DFT code. If that leaves no O or no metal, the most changed one is added, which is that within 4 Å whose 1s level the defect moves most, up or down. In, Ga and Zn count as bonded to O within 2.65, 2.35 and 2.5 Å, and to H within 2.45, 2.2 and 2.25, and H to O within 1.3.", "film's_making": "The film is modelled by 8 cubic, periodic and stoichiometric cells of 154 atoms, with no surface and no hydrogen of their own. A learned potential cooled each from a melt, at 10 K/ps from 1,900 to 700 K, at no pressure. r²SCAN relaxed the cells to zero pressure, though a cube keeps a shear stress of about 1 GPa, and aged them: it put a vacancy (neutral, and +2) or a proton at each O, or a hydride beside each metal atom, relaxed, undid that and relaxed again, and kept any form that was over 0.04 eV lower with no O–O or metal–metal bond. A wider search can still find lower ones. A sputtered or ALD film isn't made so, and its structure may differ.", "known_errors": "An initial-state shift can have the wrong sign beside a defect: in our first 450 or so defects, r²SCAN's hole added 0.4 to 1.0 eV at a hydroxyl, and took 0.3 to 1.0 eV from a metal with trapped electrons, 0.2 ± 0.1 from a hydride's metal and 0.1 ± 0.2 from an O beside a vacancy. Beside a charged defect that was alone, with no free carriers, the shifts would be roughly 0.2 eV higher for each positive charge and lower for each negative one, which can be 100% of them, and that isn't added. The few drawn atoms leave the zero of the shifts with a hole unsure by about 0.04 eV, or 8% of a shift of 0.5 eV. In five defects' cells, a cutoff of 600 eV or four k-points moved r²SCAN's shifts by at most 0.01 eV, or 2% of their mean size. Between gases, such shifts were within about 5% of those of PySCF with all electrons, though each metal had only two or three gases. No larger cell was tried, and no second code has repeated a film.", "lab_check": "Against hydroxyls' measured O 1s shifts in eight crystalline hydroxides and oxyhydroxides, r²SCAN's were 14% (0.16 eV) off on average, mostly too small, which passes our bar of 25%. LAK's and HSE06's were 12% off. In amorphous InGaZnO₄, ZnGa₂O₄ and ZnAl₂O₄, seven separations of O 1s from a metal's line, less the same in that metal's own oxide, were 92% (0.23 eV) off in r²SCAN, which misses that bar, though the sources themselves scatter by 0.1 to 0.3 eV. The shifts of metal–metal bonds in GaSe and InSe had the right sign and were 33% too small, but are too few for a test. No shift at a vacancy or a hydride was checked.", "series": "XPS shifts: oxygen vacancies in amorphous In–Ga–Zn oxide (In:Ga:Zn = 1:3:6)", "cell": {"name": "cell 3, site 112", "atoms_with_no_defect": "In7 Ga21 Zn42 O84", "side_Å": 12.53, "film's_density_g/cm³": 5.44}, "charge": "+2", "metals_about_the_vacant_site_in_the_perfect_film": "GaZn3", "atoms_within_4_Å_of_the_defect_or_described_below,_by_their_numbers_in_this_cell,_xyz_in_Å": "the vacant site: 0.00 0.00 0.00; O 104: -0.61 0.51 -1.18; Ga 17: -1.34 -1.18 -1.06; Zn 42: 0.15 -1.74 1.60; O 149: -1.58 -1.57 0.86; Zn 54: 1.16 0.83 -1.93; Zn 68: -0.53 1.91 1.71; Zn 62: -2.02 1.86 -1.00; O 118: 1.52 -2.52 0.60; O 109: 2.66 -0.33 -1.64; O 87: 0.97 -0.84 3.00; O 120: 1.26 2.10 2.16; O 83: -0.59 -2.69 -1.79; Zn 29: -2.80 -0.20 1.73; O 86: -1.30 3.00 0.39; Zn 66: 2.23 0.58 2.53; O 141: -1.61 0.87 2.89; O 95: -3.06 -0.85 -1.47; O 85: 1.13 2.82 -1.82; Zn 34: 0.89 -3.74 -0.66; O 121: 3.74 -0.40 1.09; Ga 25: 3.90 0.55 -0.63", "about_this_form": ["The film doesn't go back once this defect is undone, so its changes include a lasting rearrangement."], "atoms": [{"line": "O 1s of atom 149", "is": "the most changed O within 4 Å", "neighbours_(and_how_many_O_each_metal_has)": "Zn at 1.88 Å (3 O), Ga at 1.97 Å (4 O), Zn at 2.04 Å (4 O), Zn at 2.07 Å (4 O)", "from_the_defect_Å": 2.38, "in_the_perfect_film": "Zn at 1.93 Å (4 O), Zn at 1.96 Å (4 O), Zn at 2.03 Å (5 O), In at 2.21 Å (5 O)", "moved_from_there_Å": 0.86, "initial-state_shift_in_r²SCAN_eV": 0.81, "of_which_the_change_from_the_perfect_film_eV": 1.07, "shift_with_the_hole_eV": {"r²SCAN": 0.69, "LAK": 0.7, "HSE06": 0.7}}, {"line": "Zn 2p of atom 68", "is": "the most changed metal within 4 Å", "neighbours": "O at 1.85, 1.88 and 1.91 Å; nearest metal Zn at 3.04 Å", "from_the_defect_Å": 2.62, "in_the_perfect_film": "O at 1.89, 1.91, 1.93 and 2.05 Å; nearest metal Zn at 3.02 Å", "moved_from_there_Å": 0.58, "initial-state_shift_in_r²SCAN_eV": 0.6, "of_which_the_change_from_the_perfect_film_eV": 1.26, "shift_with_the_hole_eV": {"r²SCAN": 0.45, "LAK": 0.42, "HSE06": 0.49}}], "other_atoms_within_4_Å": {"columns": "the atom (and its neighbours), its distance from the defect in Å, its initial-state shift in r²SCAN, and the change in that from the perfect film, in eV", "rows": ["O 104 (GaZn2, was GaZn3) 1.42 0.18 0.16", "Ga 17 (4 O) 2.07 -0.17 -0.29", "Zn 42 (3 O, was 4 O) 2.37 0.78 0.99", "Zn 54 (4 O) 2.40 0.03 -0.10", "Zn 62 (3 O, was 4 O) 2.92 0.71 0.58", "O 118 (GaZn2) 3.01 0.08 0.15", "O 109 (GaZn2) 3.14 -0.28 0.04", "O 87 (InZn3) 3.27 0.21 0.02", "O 120 (Zn3) 3.27 -0.01 0.48", "O 83 (GaZn3) 3.28 0.04 -0.09", "Zn 29 (4 O, was 5 O) 3.29 0.15 0.13", "O 86 (Zn4) 3.30 0.37 0.62", "Zn 66 (4 O, was 3 O) 3.42 0.35 0.07", "O 141 (InZn3) 3.42 0.32 1.00", "O 95 (InGa2, was InGa2Zn) 3.49 -0.64 -0.57", "O 85 (GaZn3) 3.54 0.10 0.09", "Zn 34 (4 O) 3.90 -0.03 -0.19", "O 121 (Ga3Zn, was Ga3) 3.91 1.14 0.51", "Ga 25 (4 O) 3.99 -0.26 0.04"]}, "initial-state_shifts_in_r²SCAN_of_the_cell's_83_O": {"mean_change_from_the_perfect_film_of_the_12_within_4_Å_eV": 0.29, "greatest_eV": {"here": 1.14, "at_the_same_sites_in_the_perfect_film": 1.12}, "number_over_+0.8_eV": {"here": 4, "at_the_same_sites_in_the_perfect_film": 1}}, "rough_addition_to_the_shifts_beside_the_defect_if_it_were_alone,_with_no_background_or_free_carriers,_as_a_point_charge_in_the_film's_calculated_static_permittivity_eV": 0.46, "mean_seconds_for_one_hole_on_16_vCPUs,_with_the_last_two_starting_from_r²SCAN's_orbitals": {"the start in PBEsol": 194, "r²SCAN": 272, "LAK": 340, "HSE06": 2248}, "run_times": ["r²SCAN ground state, with core levels and field gradients, in VASP, 2 runs (153 to 154 atoms): 355 to 395 s each on 16 vCPUs (AMD EPYC, Intel Xeon).", "single points with a core hole in r²SCAN, then LAK, then HSE06, in VASP, 2 runs (153 atoms): 2,958 to 3,154 s each on 16 vCPUs (AMD EPYC, Intel Xeon).", "LAK ground state, with core levels and field gradients, in VASP (153 atoms): 501 s on 16 vCPUs (Intel Xeon).", "HSE06 ground state, with core levels and field gradients, in VASP (153 atoms): 2,823 s on 16 vCPUs (Intel Xeon)."]}